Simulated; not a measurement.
{"formula": "YPtAu", "space_group": "I4mm", "property": "Mössbauer parameters", "of": {"nucleus": "197Au"}, "method": {"name": "r²SCAN", "program": "dft", "known_error": "Those of linear gold(I) were 11 to 38% too small, and those of square-planar gold(III) up to 1.9 mm/s off, most of all where the measured one is near zero."}, "notes": ["Spin–orbit coupling is left out, which can move the gradients at and beside Pt and Au. In our tests it moved some heavy elements' by next to nothing, and Bi's in Bi₂Se₃ by over half.", "The line was fitted to shifts from −1.47 to +2.45 mm/s, so one outside that range may be further off."], "values": {"sites": {"Au": {"isomer_shift_mm_per_s": null, "quadrupole_splitting_mm_per_s": -1.48, "Vzz_1e21_V_per_m2": -13.9, "asymmetry": 0, "Vzz_axis": "along c (along its bonds to Pt and Y)"}}}, "structure": {"cell": {"a": 3.668, "c": 8.955}, "sites": [["Y", "2a", 0, 0, 0], ["Pt", "2a", 0, 0, 0.3443], ["Au", "2a", 0, 0, 0.6724]], "relaxed_in": "r²SCAN", "starting_structure": "a calculated one from the Alexandria database"}, "ground_state": {"method": "r²SCAN", "program": "dft", "energy_above_hull_meV_per_atom": 76, "magnetic_order": "none"}, "notes_on_the_results": {"notes": ["The parameters are for atoms at rest. Velocities are for the γ ray of 77.3 keV. The splitting has the sign of eQVzz, for the ground level's tabulated quadrupole moment Q of +547 mb (Stone, IAEA, INDC(NDS)-0833, 2021).", "At Au the isomer shift comes out as +4.70 mm/s.", "By Löwdin's projections in the DFT code, Au's d orbitals hold 9.66 electrons, and dxy + dx²−y² − (dxz + dyz)/2 − dz² is +0.02, with z along the axis of Vzz. These counts move charge from anions to cations, so they compare only between sites with like neighbours, and to about 0.03 electron. A positive imbalance makes Vzz more positive, but uneven p orbitals, which aren't counted, often outweigh it.", "The isomer shift is against a source in Pt, from the density at the nucleus by a straight line that is fitted to the measured shifts of 12 sites. It misses those by nearly a fifth of their range, so the shift isn't given as a value."]}, "run_times": {"this_property": ["r²SCAN single point with electric field gradients (3 atoms, 16,200 k-points): 3.0 min on 4 vCPUs (Intel Xeon).", "r²SCAN single point with electric field gradients on a coarser k-mesh as a check (3 atoms, 6,561 k-points): 26 s on 4 vCPUs (Intel Xeon).", "r²SCAN single point (3 atoms, 3,888 k-points): 48 s on 4 vCPUs (Intel Xeon).", "Together these used 17 vCPU-minutes."]}}